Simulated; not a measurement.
{"formula": "RbCrUO6", "space_group": "P2_1/c", "property": "altermagnetism and spin splitting", "method": {"name": "r²SCAN+U (U = 1 eV on Cr and 1 eV on uranium)", "program": "dft", "known_error": "Its classing of a given order agreed with a second analysis for all 137 antiferromagnets in our tests, and r²SCAN overstated the largest splitting by 40% in the one metal that we set against photoemission (Yang et al., arXiv:2405.12575)."}, "notes": ["These values belong to the calculated collinear order, which may well not be the real one, and another order would have others.", "The remaining notes are on the crystal's structure and ground state.", "In our tests on oxides, the gap in r²SCAN with a U missed measured ones by 0.5 eV on average, and was about as often too wide as too narrow.", "With spin–orbit coupling a gap in r²SCAN+U is usually too narrow, so it needn't be nearer the real one than the gap without.", "r²SCAN+U can choose the wrong magnetic order, or give one to a crystal that really has none."], "caution": "Some of these results are doubtful; see the notes after them.", "values": {"is_altermagnet": true, "largest_spin_moment_within_a_sphere_μB": 0.8, "wave_type": "d", "mean_splitting_in_the_top_1_eV_of_filled_states_eV": 0.01, "mean_splitting_in_the_bottom_1_eV_of_empty_states_eV": 0.008, "largest_splitting_in_those_filled_states_eV": 0.051, "is_clearly_below_other_sorts_of_order": false, "best_other_order_less_best_altermagnet_meV_per_magnetic_atom": 0.0}, "structure": {"cell": {"a": 6.979, "b": 8.331, "c": 10.511, "beta": 105.92}, "sites": [["Rb", "4e", 0.0394, 0.2364, 0.3617], ["Cr", "4e", 0.3849, 0.8578, 0.4441], ["U", "4e", 0.4863, 0.0199, 0.1774], ["O", "4e", 0.1552, 0.6306, 0.9331], ["O", "4e", 0.2221, 0.0617, 0.1204], ["O", "4e", 0.2503, 0.0219, 0.7614], ["O", "4e", 0.4178, 0.7092, 0.7865], ["O", "4e", 0.4592, 0.0611, 0.3957], ["O", "4e", 0.4705, 0.6592, 0.5068]], "relaxed_in": "r²SCAN+U (U = 1 eV on Cr and 1 eV on uranium)", "starting_structure": "a measured one from the Crystallography Open Database"}, "ground_state": {"method": "r²SCAN+U", "program": "dft", "energy_above_hull_meV_per_atom": 0, "magnetic_order": "antiferromagnetic"}, "notes_on_the_results": {"notes": ["In the calculated order, spins are parallel out to 2.92 Å, and opposed in all of the Cr–Cr pairs at 5.55 Å and in none at 6.20 Å. The real crystal's pattern can be another.", "It is an altermagnet, of d-wave type. No translation or inversion takes one spin's atoms to the other's, but a twofold screw rotation does. So the two spins' bands are split, with a sign that changes across two surfaces through Γ. Of the orders that were searched, the best that isn't an altermagnet lies within 0.5 meV per Cr of it, which is too close to rank. That compares the best order of each sort on the structure and k-points of the search's rougher runs, and so leaves out what each gains by relaxing. The two oppose about the same shares of the near pairs of spins, so a list of orders by those shares may show them as one. An order that alternates from cell to cell is no altermagnet. For each of the 7 distinct ways to double the cell, the one that is most like this order was also run, with no atom moved from this order's own relaxed structure. The lowest of those, which alternates across the (100) planes, lies within 0.5 meV per Cr of it, which is too close to rank. The energy that is given for the best other order counts the lowest of the doubled cells too.", "The splittings leave out spin–orbit coupling, and are between each band and the same band of the other spin at its k-point. A mean splitting is over a mesh of 251 k-points that is skewed to keep off the planes where symmetry allows no splitting. The largest splitting found in the top 1 eV of the filled states is 0.051 eV, between −0.82 and −0.77 eV from the valence top, at a point near k = (0.25, 0.31, 0.17). Bands are paired in order of energy, which understates a splitting where they cross. Here k is in the reciprocal axes of the conventional cell.", "The remaining notes are on the crystal's structure and ground state.", "The ground state's band edges weren't searched for again with spin–orbit coupling, so its gap with that may be too wide."]}, "run_times": {"this_property": ["r²SCAN+U single point with band energies (36 atoms, 72 k-points, bands at 125 k-points, spin-polarised): 3.8 min on 16 vCPUs (AMD EPYC).", "r²SCAN+U single point, 8 runs (spin-polarised): from 88 s (36 atoms, 48 k-points) to 6.9 min (72 atoms, 24 k-points) on 16 vCPUs (AMD EPYC), summing to 41 min.", "Together these used 12 vCPU-hours."]}}